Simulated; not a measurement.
{"formula": "Y2IrSi2", "space_group": "P4/mbm", "property": "Bader charges", "method": {"name": "r²SCAN, with Bader's analysis of the density", "program": "our DFT code", "known_error": "In our tests on over 100 crystals, our DFT code's and VASP's mean charges of an element differed by 0.01 e in the median, and by about 0.3 e at most, in perchlorates, where our DFT code's match a calculation with all the electrons."}, "notes": ["A Bader charge is not an oxidation state: in a salt it's usually smaller, and in an alloy it also counts how the atoms share the space.", "Our own script averages the atoms' charges, and gives any maximum of the density on a bond between two like atoms of a non-metal or metalloid to those atoms.", "Electrons between the atoms, as in an electride, count as an atom's unless the density has a maximum there.", "The values leave out spin–orbit coupling."], "caution": "The crystal's structure or ground state is in some doubt; see the notes after the results.", "values": {"mean_charges_e": {"Y": 1.56, "Ir": -1.66, "Si": -0.73}, "mean_basin_volumes_Å3": {"Y": 15.1, "Ir": 26.7, "Si": 18.8}}, "structure": {"cell": {"a": 6.498, "c": 4.475}, "sites": [["Y", "4g", 0.1756, 0.6756, 0], ["Ir", "2b", 0, 0, 0.5], ["Si", "4h", 0.3666, 0.8666, 0.5]], "relaxed_in": "r²SCAN", "starting_structure": "a calculated one from the Open Quantum Materials Database"}, "ground_state": {"method": "r²SCAN", "program": "our DFT code", "energy_above_hull_meV_per_atom": 33, "magnetic_order": "none"}, "repeats": [{"of": "Bader's analysis", "report": ["The program critic2 divided VASP's r²SCAN density of our DFT code's structure among the atoms by Bader's method.", "Bader charges, in e, as each element's mean: Y +1.56, Ir −1.68 and Si −0.71."]}], "notes_on_the_results": {"notes": ["The remaining notes are on the crystal's structure and ground state.", "Another structure of this formula, one built by analogy with a form of Y₂RhSi₂, in space group C2/m, lies 33 meV per atom below the crystal."]}, "run_times": {"this_property": ["Our DFT code, r²SCAN single point with Bader charges (10 atoms, 448 k-points): 24 s on 4 vCPUs (Intel Xeon)."]}}